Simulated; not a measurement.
{"formula": "ScAlTe3", "space_group": "Ama2", "property": "infrared spectrum", "method": {"name": "r²SCAN+rVV10, from the harmonic vibrations at Γ and the Born charges, with the response to a field in r²SCAN", "program": "dft", "known_error": "In our tests of r²SCAN on 200 measured infrared and Raman lines of 41 crystals, half of the frequencies were within 1.6% and nine in ten within 7%, soft ones worst, but no intensity was compared with a measurement."}, "notes": ["By symmetry, the optical modes are 5A2, seen in Raman spectra alone; and 9A1 + 4B1 + 9B2, seen in both Raman and infrared spectra.", "Only a few kinds of bond are examined in naming a mode's motion, so it may also stretch others.", "The lines are at their harmonic, transverse frequencies. Stability away from Γ wasn't calculated. Intensities are areas, averaged over directions and for a mole of the formula as it's written. A relative one has the largest as 100, and is null where symmetry forbids the line. Brackets give the direction of the field that is absorbed. Only the main shares of the kinetic energy are given.", "The values leave out spin–orbit coupling.", "The remaining notes are on the crystal's structure and ground state.", "Without spin–orbit coupling, a narrow gap in r²SCAN+rVV10 of a compound of Sb, Te, Hg or Tl can be too wide as well as too narrow.", "With spin–orbit coupling a gap in r²SCAN+rVV10 is usually too narrow, so it needn't be nearer the real one than the gap without."], "caution": "Some of these results are doubtful; see the notes after them.", "structure": {"cell": {"a": 4.152, "b": 23.335, "c": 6.892}, "sites": [["Sc", "4b", 0.25, 0.1709, 0], ["Al", "4b", 0.25, 0.3725, 0.0813], ["Te", "4b", 0.25, 0.0732, 0.7312], ["Te", "4b", 0.25, 0.2722, 0.2595], ["Te", "4b", 0.25, 0.3878, 0.7106]], "relaxed_in": "r²SCAN+rVV10", "starting_structure": "a calculated one from the Alexandria database"}, "values": {"infrared_active_lines": 22, "strongest_line_cm-1": 177, "its_intensity_km_per_mol": 513, "total_intensity_km_per_mol": 1814, "highest_polar_longitudinal_frequency_cm-1": 361, "lines": [{"frequency_cm-1": 36, "symmetry": "A2", "relative_intensity": null, "raman_active": true, "kinetic_energy": "Te 84%"}, {"frequency_cm-1": 39, "symmetry": "B2 (∥ b)", "relative_intensity": 0, "raman_active": true, "kinetic_energy": "Te 88%"}, {"frequency_cm-1": 55, "symmetry": "A1 (∥ c)", "relative_intensity": 0, "raman_active": true, "kinetic_energy": "Te 89%"}, {"frequency_cm-1": 57, "symmetry": "A1 (∥ c)", "relative_intensity": 0, "raman_active": true, "kinetic_energy": "Te 94%"}, {"frequency_cm-1": 63, "symmetry": "B1 (∥ a)", "relative_intensity": 0, "raman_active": true, "kinetic_energy": "Te 86%"}, {"frequency_cm-1": 65, "symmetry": "A2", "relative_intensity": null, "raman_active": true, "kinetic_energy": "Te 84%"}, {"frequency_cm-1": 67, "symmetry": "B2 (∥ b)", "relative_intensity": 0, "raman_active": true, "kinetic_energy": "Te 88%"}, {"frequency_cm-1": 78, "symmetry": "B2 (∥ b)", "relative_intensity": 0, "raman_active": true, "kinetic_energy": "Te 93%"}, {"frequency_cm-1": 87, "symmetry": "B1 (∥ a)", "relative_intensity": 0, "raman_active": true, "kinetic_energy": "Te 99%"}, {"frequency_cm-1": 88, "symmetry": "A2", "relative_intensity": null, "raman_active": true, "kinetic_energy": "Te 99%"}, {"frequency_cm-1": 88, "symmetry": "A1 (∥ c)", "relative_intensity": 0, "raman_active": true, "kinetic_energy": "Te 87%"}, {"frequency_cm-1": 114, "symmetry": "A1 (∥ c)", "relative_intensity": 0, "raman_active": true, "kinetic_energy": "Te 86%"}, {"frequency_cm-1": 132, "symmetry": "A1 (∥ c)", "relative_intensity": 5, "raman_active": true, "kinetic_energy": "Te 92%"}, {"frequency_cm-1": 134, "symmetry": "B2 (∥ b)", "relative_intensity": 0, "raman_active": true, "kinetic_energy": "Te 96%"}, {"frequency_cm-1": 136, "symmetry": "B2 (∥ b)", "relative_intensity": 0, "raman_active": true, "kinetic_energy": "Te 96%"}, {"frequency_cm-1": 176, "symmetry": "A2", "relative_intensity": null, "raman_active": true, "kinetic_energy": "Sc 85%, Te 15%"}, {"frequency_cm-1": 177, "symmetry": "B1 (∥ a)", "relative_intensity": 100, "raman_active": true, "kinetic_energy": "Sc 85%, Te 15%"}, {"frequency_cm-1": 189, "symmetry": "A1 (∥ c)", "relative_intensity": 67, "raman_active": true, "kinetic_energy": "Sc 70%, Te 28%"}, {"frequency_cm-1": 206, "symmetry": "B2 (∥ b)", "relative_intensity": 11, "raman_active": true, "kinetic_energy": "Sc 85%"}, {"frequency_cm-1": 228, "symmetry": "B2 (∥ b)", "relative_intensity": 4, "raman_active": true, "kinetic_energy": "Sc 73%, Te 21%"}, {"frequency_cm-1": 228, "symmetry": "A1 (∥ c)", "relative_intensity": 31, "raman_active": true, "kinetic_energy": "Sc 73%, Te 18%"}, {"frequency_cm-1": 267, "symmetry": "B1 (∥ a)", "relative_intensity": 53, "raman_active": true, "kinetic_energy": "Al 84%, Te 16%", "motion": "stretches Al–Te"}, {"frequency_cm-1": 268, "symmetry": "A2", "relative_intensity": null, "raman_active": true, "kinetic_energy": "Al 83%, Te 17%", "motion": "stretches Al–Te"}, {"frequency_cm-1": 304, "symmetry": "B2 (∥ b)", "relative_intensity": 21, "raman_active": true, "kinetic_energy": "Al 78%", "motion": "stretches Al–Te"}, {"frequency_cm-1": 314, "symmetry": "A1 (∥ c)", "relative_intensity": 0, "raman_active": true, "kinetic_energy": "Al 77%", "motion": "stretches Al–Te"}, {"frequency_cm-1": 342, "symmetry": "A1 (∥ c)", "relative_intensity": 60, "raman_active": true, "kinetic_energy": "Al 88%", "motion": "stretches Al–Te"}, {"frequency_cm-1": 347, "symmetry": "B2 (∥ b)", "relative_intensity": 0, "raman_active": true, "kinetic_energy": "Al 87%", "motion": "stretches Al–Te"}]}, "ground_state": {"method": "r²SCAN+rVV10", "program": "dft", "energy_above_hull_meV_per_atom": 18, "magnetic_order": "none"}, "notes_on_the_results": {"notes": ["The Born charges, as means over directions and each element's atoms, are 3.48 for Sc, 2.27 for Al and −1.92 for Te. A line's dipole needn't follow from the mean Born charges, since their principal values run from 1.96 to 4.47 for Sc, from 1.11 to 3.19 for Al and from −3.01 to −0.59 for Te.", "In this method a strain lowers the structure's energy, so it is mechanically unstable, and these values are for it undistorted."]}, "run_times": {"this_property": ["r²SCAN+rVV10 finite-difference Γ-point phonons with their ground state (10 atoms, 80 k-points): 2.7 min on 16 vCPUs (Intel Xeon).", "r²SCAN DFPT permittivity and Born charges with their ground state (10 atoms, 80 k-points, 308-point k-mesh for the density and further k-points of its own for the field's response): 2.1 min on 16 vCPUs (AMD EPYC).", "Together these used 78 vCPU-minutes."]}}